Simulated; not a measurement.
{"formula": "CeVO4", "space_group": "I4_1/amd", "property": "the elastic constants, and the bulk, shear and Young's moduli", "method": {"name": "small strains, starting from the crystal as relaxed in r²SCAN+U (U = 1 eV on Ce and 1 eV on V)", "program": "our DFT code", "run_in": "r²SCAN+U", "as_run": ["Our DFT code strained the relaxed crystal, in r²SCAN+U."], "by_quantity": ["bulk modulus: r²SCAN+U, Hill's mean"], "in_general": "The cell is strained slightly along each independent direction, its atoms are relaxed, and the elastic constants are read from the stresses, in the ground state's own method and magnetic order. The moduli are Hill's means for a dense polycrystal at 0 K. They say how a perfect crystal gives at first, and nothing of when it yields or breaks. Our DFT code, VASP or ABINIT gives the forces and stresses, and our own scripts fit the constants to them. Outside our DFT code they also relax the atoms, and they correct VASP's stress for its cutoff.", "caveats": ["A shear can turn the partly filled f orbitals, and so soften the crystal far more here than it really does, or even make it seem unstable."]}, "notes": ["Our DFT code strained the relaxed crystal, in r²SCAN+U.", "A shear can turn the partly filled f orbitals, and so soften the crystal far more here than it really does, or even make it seem unstable."], "caution": "Some of these results are doubtful; see the notes after them.", "structure": {"origin_choice": 2, "cell": {"a": 7.409, "c": 6.483}, "sites": [["Ce", "4a", 0, 0.75, 0.125], ["V", "4b", 0, 0.25, 0.375], ["O", "16h", 0, 0.0718, 0.2065]], "relaxed_in": "r²SCAN+U (U = 1 eV on Ce and 1 eV on V)", "starting_structure": "a measured one from the Crystallography Open Database"}, "values": {"bulk_modulus_in_GPa": 114, "shear_modulus_in_GPa": 37, "Young's_modulus_in_GPa": 101}, "notes_on_the_results": {"notes": ["Elastic constants in GPa (atoms relaxed under strains of about 1%, x along a and y in the plane of a and b): C₁₁ = 201, C₁₂ = 33.8, C₁₃ = 73.8, C₃₃ = 290, C₄₄ = 38.2, C₆₆ = 7.5.", "A polycrystal, by Hill's mean: bulk modulus 114 GPa, shear modulus 37.3 GPa, Young's modulus 101 GPa, Poisson's ratio 0.35. The crystal is so anisotropic that the mean is only a rough guide, since Reuss's and Voigt's bounds put the shear modulus between 23.8 and 50.9 GPa."]}, "run_times": {"this_calculation": ["Our DFT code, r²SCAN+U relaxation in a fixed cell for the elastic constants, 5 runs (12 atoms, 7×7×7 k-mesh, spin-polarised): from 29 s (1 step) to 7.8 min (7 steps) on 16 vCPUs, summing to 15 min."]}}